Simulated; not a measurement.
{"step": "TaCp(CO)3* → Ta(CO)3* + (Cp)*", "abbreviations": {"Cp": "cyclopentadienyl, C5H5"}, "face": "ε-TaN(10-11)", "about": "Part of a network of reactions for the thermal atomic layer deposition of TaN on itself. The slab was cut from the crystal at rev-vdW-DF2's lattice (a = 5.210, c = 2.913 Å), and is 9.2 Å thick, with its lowest 58% of atoms held and N outermost. In rev-vdW-DF2 it had the lowest surface energy of 12 endings with the film's own formula, of 4 low-index faces that aren't polar, each in its smallest cell. In rev-vdW-DF2's tests of this slab with Cl, CO and an adatom, a finer k-mesh than the energies' moved an energy of adsorption by up to 0.02 eV (0.7%), a wider cell (where the site was the same) by 0.006 eV (0.3%), and more held layers by 0.03 eV (1.1%), where the percentages are of those energies' mean size. Vibrations are taken on a rigid slab, so by the reduced mass the stretch of a bond to one of its N, other than H's, can be a quarter or more too low. The film is taken to be this form of the crystal, though it may grow in another, or be amorphous.", "method": "Plane-wave PAW DFT in our DFT code. rev-vdW-DF2 made the structures and vibrations, from starts that learned potentials proposed, and r²SCAN+rVV10, optB88-vdW and RPBE are single points on those structures. optB88-vdW is close kin to rev-vdW-DF2, so their agreement shows little, and RPBE has no dispersion, so it binds large fragments too weakly. A star marks what is adsorbed. Each fragment is alone in its cell on a clean face, where a film that grows is crowded and rough. Energies are electronic, with no zero-point energy unless they say so. The slab is Ta84N84, with its lowest 98 atoms held, in a cell of 1.96 nm² by 25 Å, with a dipole correction. Its k-mesh is 2×2 shifted for structures and 2×2 shifted for energies, which are extrapolated from a Gaussian smearing of 0.2 eV. Each energy had a search for lower electronic states. rev-vdW-DF2's also tested for a magnet, and the other methods have spin only where it found one. Wavenumbers are with the slab held still, so by the reduced mass the stretch of a bond to one of its atoms is too low, by up to about half where that atom is much the lighter. Reactants and products are each at their lowest found, and apart, from runs that aren't among those timed here. Atoms count as bonded within 1.22 times the sum of their covalent radii plus 0.1 Å, and hollows of different stacking aren't told apart.", "search": "The learned potential PET-MAD began 64 scans, and refined the lowest, which it also tried at 24 other places. Another learned potential climbed from 32 copies of the lowest tops. DFT tried 2 of the lowest paths, and a lower one may exist. Moves between sites and conformers are taken to be faster than the step. One calculator jumped between all these structures, which is the likely cause of any warning on its trajectory's energy.", "known_errors": ["Against 15 barriers of small molecules on Ru, Rh, Ir and NiAl, derived from measurements (three are those of functionals that match molecular beams, one of them RPBE), the mean absolute error was 0.41 eV (46% of the mean size) in rev-vdW-DF2, 0.50 (55%) in r²SCAN+rVV10, 0.35 (39%) in optB88-vdW and 0.16 (18%) in RPBE. On average rev-vdW-DF2 put the 7 from the gas 0.56 eV (77%) too low, the 5 splittings on the surface 0.29 eV (31%) too low and the 3 recombinations 0.28 eV (22%) too high. In rev-vdW-DF2, 29 differences between them of over 0.2 eV (0.87 on average) were 58% off, and 86% had the right sign. So rev-vdW-DF2 missed our pass mark (0.2 eV and 25%, with differences under 50% off and 85% right in sign). RPBE met it. Trends between faces are barely tested. No measured case had a halogen, a precursor or a large ligand, or was on Mo or a silicide.", "In all 26 whole reactions that were checked against tabulated enthalpies (of metal halides, carbonyls and RuO₄), all four methods put the way from the gaseous precursor to the film too far uphill, by a mean 1.6 to 1.9 eV a molecule (47% to 57% of the mean size). Their spread doesn't show this error, and how it's shared among the steps is unknown.", "A random 162 steps were searched again on PET-MAD alone, about three times as hard and from another seed. In rev-vdW-DF2 its top was over 0.1 eV lower (about 14% of a typical barrier) in 24, and that much higher in 11. Only 10 of the lower ones were converged saddles that lead to the products, and those were at most 0.5 eV lower.", "As a test of the program alone, VASP made r²SCAN+rVV10 single points on the same structures for 1099 steps of smaller fragments without spin. Its barriers differed from our DFT code's by a mean 0.004 eV (0.6% of their mean size), and by at most 0.03."], "outcome": "The top is a saddle that was converged on DFT's forces, with a negative curvature along its mode. DFT relaxations from its two sides gave the structures before and after it. Those could stop at 0.05 eV/Å, so either may be a shelf and no true minimum.", "top_above_the_reactants_eV": {"r²SCAN+rVV10": 0.4, "optB88-vdW": 0.23, "RPBE": 0.13}, "reaction_energy_eV": {"rev-vdW-DF2": -0.26, "r²SCAN+rVV10": -0.28, "optB88-vdW": -0.21, "RPBE": -0.13, "range": "0.15 eV, 68% of their mean size (0.07 eV without RPBE)", "signs": "agree"}, "rates": {"about": "By transition-state theory, at kT/h over the highest in free energy of the top and the two sides, with no tunnelling, diffusion or count of equivalent paths. Where two fragments meet, a constant is per site, and is to be multiplied by both coverages. The adsorbate's atoms vibrate harmonically on a rigid slab, with imaginary modes and those under 50 cm⁻¹ raised to that, which understates the entropy of what is loosely bound.", "°C": [200, 300, 400], "forward": {"rev-vdW-DF2_zero_point_change_to_the_top_eV": -0.04, "rev-vdW-DF2_prefactor_over_the_top_at_300_°C_per_s": "1.3e+14", "log10_rate_constant_per_s": {"rev-vdW-DF2": [11.2, 11.8, 12.2], "r²SCAN+rVV10": [10.2, 11.0, 11.5], "optB88-vdW": [12.0, 12.5, 12.8], "RPBE": [13.0, 13.1, 13.1], "range": [2.8, 2.1, 1.6], "range_without_RPBE": [1.8, 1.5, 1.3]}}, "backward": {"rev-vdW-DF2_zero_point_change_to_the_top_eV": 0.02, "rev-vdW-DF2_prefactor_over_the_top_at_300_°C_per_s": "3.4e+13", "log10_rate_constant_per_s": {"rev-vdW-DF2": [7.3, 8.4, 9.2], "r²SCAN+rVV10": [6.1, 7.4, 8.4], "optB88-vdW": [8.6, 9.5, 10.1], "RPBE": [10.4, 10.8, 11.1], "range": [4.3, 3.4, 2.7], "range_without_RPBE": [2.5, 2.1, 1.7]}}}, "in_rev-vdW-DF2": {"apart": {"TaCp(CO)3*": "Ta to 1 N and 3 Ta; C to 3 Ta (×2); O to 2 Ta (×2); C to 2 Ta; O to 1 Ta", "Ta(CO)3*": "Ta to 2 N and 4 Ta; C to 2 Ta (×2); O to 1 Ta; O to 2 Ta", "(Cp)*": "C to 1 Ta (×2); C to 2 Ta; C to 3 Ta"}, "along_the_path": {"before": {"eV_against_the_top_on_the_structures_mesh": -0.07, "parting_Ta1–C8_Å": 2.66, "bonded": "Ta to 2 N and 4 Ta; C to 1 Ta (×2); C to 2 Ta (×2); O to 1 Ta; O to 2 Ta"}, "top": {"eV_against_the_top_on_the_structures_mesh": 0.0, "parting_Ta1–C8_Å": 3.01, "bonded": "Ta to 2 N and 4 Ta; C to 1 Ta (×3); C to 2 Ta (×2); O to 1 Ta; O to 2 Ta"}, "after": {"eV_against_the_top_on_the_structures_mesh": -0.48, "parting_Ta1–C8_Å": 3.56, "bonded": "Ta to 2 N and 4 Ta; C to 1 Ta (×5); C to 2 Ta (×2); O to 1 Ta; O to 2 Ta"}}, "at_the_top": {"bonds_to_the_slab_Å": {"Ta1–N(s)": [2.05, 2.14], "Ta1–Ta(s)": [2.85, 2.97, 3.06, 3.49], "C2–Ta(s)": [2.34], "C4–Ta(s)": [2.61], "C10–Ta(s)": [2.74], "C14–Ta(s)": [2.27, 2.28], "O15–Ta(s)": [2.1], "C16–Ta(s)": [2.22, 2.57], "O17–Ta(s)": [2.15, 2.28]}, "own_bonds_Å": {"C2–C4": 1.44, "C4–C6": 1.43, "C6–C8": 1.4, "C2–C10": 1.43, "C8–C10": 1.43, "Ta1–C12": 2.13, "C12–O13": 1.16, "Ta1–C14": 2.24, "C14–O15": 1.3, "Ta1–C16": 2.05, "C16–O17": 1.34}, "bader_charge_e": -1.7, "bader_charges_e": {"Ta1": 1.88, "C2": -0.27, "C4": -0.21, "C6": -0.03, "C8": -0.1, "C10": -0.11, "C12": 0.72, "O13": -1.09, "C14": -0.15, "O15": -1.11, "C16": -0.33, "O17": -1.15}, "work_function_eV": {"clean": 4.27, "with_it": 4.46}, "d_band_centre_of_the_bonded_atoms_when_clean_eV": 0.92, "largest_move_of_a_slab_atom_Å": 0.14, "wavenumbers_cm-1": "47i 38 54 60 77 126 134 154 158 169 180 237 292 299 331 366 374 385 397 432 443 469 530 573 589 617 711 753 767 801 811 826 870 976 990 1028 1047 1092 1145 1225 1232 1315 1325 1384 1426 1957 3027 3085 3107 3124 3131", "structure_Å": "Ta1 0.00 0.00 1.03; C2 -0.70 -4.57 1.70; H3 -1.24 -5.50 1.56; C4 0.74 -4.41 1.72; H5 1.46 -5.21 1.59; C6 1.02 -3.16 2.37; H7 2.02 -2.77 2.56; C8 -0.19 -2.52 2.65; H9 -0.32 -1.58 3.21; C10 -1.26 -3.35 2.20; H11 -2.32 -3.16 2.34; C12 -0.79 1.13 2.65; O13 -1.32 1.69 3.51; C14 -2.20 -0.32 0.76; O15 -3.34 -0.50 1.37; C16 2.01 0.39 0.95; O17 3.10 1.13 0.72; Ta(s) -1.40 -0.91 -1.28; Ta(s) -1.81 2.34 -0.84; Ta(s) 1.93 -1.39 -0.90; N(s) -0.32 0.93 -0.88; Ta(s) 1.56 2.01 -0.50; N(s) 0.14 -1.73 -0.07; Ta(s) -0.51 -3.62 -0.43; Ta(s) -4.04 0.17 -0.49; Ta(s) 4.32 0.96 -1.20"}}, "notes": ["Whatever has over nine atoms other than H is in a wider cell than the rest. Each energy is taken against its own cell's clean slab."], "run_times": ["a search for a fragment's poses with the learned potential PET-MAD (185 atoms): 3,249 s on 16 vCPUs (Intel Xeon).", "a search for a step's saddles with the learned potential PET-MAD (185 atoms): 11,440 s on 16 vCPUs (Intel Xeon).", "rev-vdW-DF2 search for a saddle and its ends in our DFT code, with the learned potential PET-MAD choosing the steps, 2 runs (185 atoms): 2,806 to 3,738 s each on 16 vCPUs (AMD EPYC).", "rev-vdW-DF2 relaxation of a slab in our DFT code (168 atoms): 202 s on 16 vCPUs (Intel Xeon).", "rev-vdW-DF2 single point on a slab in our DFT code, with a search for lower electronic states, 2 runs (168 atoms): 214 to 3,663 s each on 16 vCPUs (AMD EPYC, Intel Xeon).", "r²SCAN+rVV10 single point on a slab in our DFT code, with a search for lower electronic states, 2 runs (168 to 185 atoms): 451 to 543 s each on 16 vCPUs (AMD EPYC).", "optB88-vdW single point on a slab in our DFT code, with a search for lower electronic states, 2 runs (168 to 185 atoms): 268 to 361 s each on 16 vCPUs (Intel Xeon).", "RPBE single point on a slab in our DFT code, with a search for lower electronic states, 2 runs (168 to 185 atoms): 170 to 206 s each on 16 vCPUs (Intel Xeon).", "searches for saddles and their ends with a learned potential, and not DFT (185 atoms): 31 s on one shared H100.", "a run of our DFT code that needed more memory (185 atoms): 1,019 s on 16 vCPUs (Intel Xeon).", "rev-vdW-DF2 single point on a slab in our DFT code, with a search for lower electronic states (185 atoms): 480 s on 32 vCPUs (AMD EPYC).", "rev-vdW-DF2 force constants of an adsorbate by finite differences in our DFT code, 3 runs (185 atoms): 5,184 to 10,293 s each on 16 vCPUs (Intel Xeon)."]}